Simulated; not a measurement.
{"formula": "Sn2IF3", "space_group": "Cmcm", "property": "effective masses", "method": {"name": "r²SCAN without spin–orbit coupling or phonons, as the bare bands' conductivity masses, averaged over each edge's carriers at 300 K", "program": "The DFT code and BoltzTraP2 26.3.1", "known_error": "In our tests against HSE06 with spin–orbit coupling, r²SCAN's mean masses were 8% off for the electrons of 12 semiconductors and 13% off for the holes of nine, which were mostly too light."}, "notes": ["A carrier's mass is the harmonic mean over directions.", "The distance to the next band is the least at one k-point, among the states within 0.1 eV of the edge.", "Spin–orbit coupling on its heavy atoms can change the masses markedly.", "Coordinates of k are in the reciprocal axes of the conventional cell.", "The remaining notes are on the crystal's structure and ground state.", "The gap of a halide in r²SCAN is typically 25 to 35% too narrow, by our tests.", "With spin–orbit coupling a gap in r²SCAN is usually too narrow, so it needn't be nearer the real one than the gap without."], "values": {"electron_mass_mₑ": 0.59, "electron_masses_by_direction_mₑ": {"along a": 0.42, "along c": 0.45, "along b": 2.1}, "electron_density_of_states_mass_mₑ": 0.91, "effective_density_of_conduction_states_at_300_K_per_cm3": 2.2e+19, "conduction_bottom_at": "Γ", "distance_to_the_next_conduction_band_eV": 0.09, "hole_mass_mₑ": 0.79, "hole_masses_by_direction_mₑ": {"along a": 0.55, "along c": 0.83, "along b": 1.4}, "hole_density_of_states_mass_mₑ": 0.8, "effective_density_of_valence_states_at_300_K_per_cm3": 1.8e+19, "valence_top_at": "zone-boundary point k = (0, 1, 0)", "distance_to_the_next_valence_band_eV": 0.23}, "structure": {"cell": {"a": 4.311, "b": 14.168, "c": 9.055}, "sites": [["Sn", "8f", 0, 0.1416, 0.0382], ["I", "4c", 0, 0.4987, 0.25], ["F", "4c", 0, 0.2077, 0.25], ["F", "8f", 0, 0.2902, 0.5399]], "relaxed_in": "r²SCAN", "starting_structure": "a calculated one from the Materials Project"}, "ground_state": {"method": "r²SCAN", "program": "dft", "energy_above_hull_meV_per_atom": 0, "magnetic_order": "none"}, "run_times": {"this_property": ["r²SCAN single point with band energies, 2 runs (12 atoms, 48 k-points): 16 s (bands at 38 k-points) and 27 s (bands at 52 k-points) on 4 vCPUs.", "r²SCAN single point with band energies, 4 runs (12 atoms, 48 k-points): from 13 s to 17 s (both of those: bands at 320 k-points) on 16 vCPUs (AMD EPYC), summing to 62 s.", "BoltzTraP2, band interpolation and Boltzmann transport (12 atoms, 5 bands, 591 irreducible k-points): 26 s on 4 vCPUs (Intel Xeon).", "Together these used 21 vCPU-minutes."]}}